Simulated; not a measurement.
{"formula": "NaLiZnP2O7", "space_group": "C222_1", "property": "effective masses", "method": {"name": "r²SCAN without spin–orbit coupling or phonons, as the bare bands' conductivity masses, averaged over each edge's carriers at 300 K", "program": "The DFT code and BoltzTraP2 26.3.1", "known_error": "We have no test on bands as narrow as its holes', whose masses depend strongly on the functional, and whose real carriers often hop as small polarons, while in our tests the electrons' masses of 12 semiconductors were 8% off HSE06's."}, "notes": ["A carrier's mass is the harmonic mean over directions.", "The distance to the next band is the least at one k-point, among the states within 0.1 eV of the edge.", "The remaining notes are on the crystal's structure and ground state.", "The gap in r²SCAN is typically 20 to 30% too narrow, by our tests."], "structure": {"cell": {"a": 7.617, "b": 12.421, "c": 6.238}, "sites": [["Na", "4a", 0.2553, 0, 0], ["Li", "4b", 0, 0.213, 0.25], ["Zn", "4b", 0, 0.7842, 0.25], ["P", "8c", 0.1942, 0.3837, 0.9954], ["O", "4a", 0.5942, 0, 0], ["O", "8c", 0.0403, 0.3042, 0.0031], ["O", "8c", 0.2015, 0.1235, 0.292], ["O", "8c", 0.1985, 0.1202, 0.7019]], "relaxed_in": "r²SCAN", "starting_structure": "a calculated one from the Materials Project"}, "values": {"electron_mass_mₑ": 0.51, "electron_masses_by_direction_mₑ": {"along b": 0.49, "along a": 0.51, "along c": 0.55}, "electron_density_of_states_mass_mₑ": 0.51, "effective_density_of_conduction_states_at_300_K_per_cm3": 9.1e+18, "conduction_bottom_at": "Γ", "distance_to_the_next_conduction_band_eV": 2.6, "hole_mass_mₑ": 5.8, "hole_masses_by_direction_mₑ": {"along c": 2.9, "along a": 10, "along b": 14}, "hole_density_of_states_mass_mₑ": 7.1, "effective_density_of_valence_states_at_300_K_per_cm3": 4.7e+20, "valence_top_at": "Γ", "distance_to_the_next_valence_band_eV": 0.01}, "ground_state": {"method": "r²SCAN", "program": "dft", "energy_above_hull_meV_per_atom": 0, "magnetic_order": "none"}, "run_times": {"this_property": ["r²SCAN single point with band energies, 5 runs (24 atoms, 36 k-points): from 9 s (bands at 45 k-points) to 39 s (bands at 320 k-points) on 16 vCPUs (AMD EPYC), summing to 2.4 min.", "BoltzTraP2, band interpolation and Boltzmann transport (24 atoms, 5 bands, 377 irreducible k-points): 4 s on 4 vCPUs (AMD EPYC).", "Together these used 39 vCPU-minutes."]}}